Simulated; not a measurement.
{"formula": "Mg8Ir2In", "space_group": "C2/m", "property": "orbital make-up of the electronic states", "method": {"name": "r²SCAN, with Löwdin's projections of the states", "program": "our DFT code", "known_error": "In our tests on 61 crystals, our DFT code and VASP agreed within 0.05 eV on a centre and 1 point on a share nine times in ten, but another choice of orbitals often changes a share by 10 to 60% of itself, and typically moves a centre by 0.1 eV, or by 0.3 for an early metal's d and 0.7 for a metal's p."}, "notes": ["Our DFT code projects the states on free atoms' orbitals, made orthogonal by Löwdin's method, and our own script averages over energy, so counts and shares are approximate.", "A shell's centre is the mean energy of the middle 80% of its filled states, over all its element's atoms, and its marks are the means around their 10% and 90% points. Its count includes its share of the bonds, so a formally empty shell has one too.", "Energies are from the Fermi level, and states are counted down to −12 eV, or −17 for In 5s and In 5p. A shell may have gaps between its marks, so its centre is a mean and needn't be a level. Weight in a distant band can pull a mark far out, and the centre too.", "Densities of states are of both spins, and are converged to about 5%, except beside narrow peaks and in dips. Those at the Fermi level are averaged over about 0.1 eV, so beside a steep edge they take in its tail.", "These states are calculated without spin–orbit coupling, which would split In 5p and Ir 5d."], "caution": "Some of these results are doubtful; see the notes after them.", "structure": {"cell": {"a": 8.105, "b": 11.829, "c": 4.908, "beta": 101.54}, "sites": [["Mg", "4g", 0, 0.256, 0], ["Mg", "4i", 0.3785, 0, 0.195], ["Mg", "8j", 0.1895, 0.1368, 0.5703], ["Ir", "4h", 0, 0.3237, 0.5], ["In", "2a", 0, 0, 0]], "relaxed_in": "r²SCAN", "starting_structure": "a calculated one from the Alexandria database"}, "values": {"filled_shells": {"Ir 5d": {"electrons_per_atom": 8.9, "centre_eV": -2.19, "lower_mark_eV": -3.1, "upper_mark_eV": -1.2}, "In 5s": {"electrons_per_atom": 1.7, "centre_eV": -5.48, "lower_mark_eV": -7.3, "upper_mark_eV": -2.0}, "In 5p": {"electrons_per_atom": 3.6, "centre_eV": -2.14, "lower_mark_eV": -4.5, "upper_mark_eV": -0.3}}, "states_at_the_fermi_level_per_eV_per_atom": 0.31, "mean_states_per_eV_per_atom_in_ranges_from_the_fermi_level": {"−1.5 to 0 eV": 0.42, "−0.3 to 0 eV": 0.38, "0 to 0.3 eV": 0.31, "0 to 1.5 eV": 0.34}, "shares_at_the_fermi_level_percent": {"In 5p": 23, "Ir 5d": 17, "In 5s": 1, "the rest": 58}, "states_at_the_fermi_level_per_eV_per_atom_of_its_element": {"Ir 5d": 0.29, "In 5s": 0.041, "In 5p": 0.79}}, "ground_state": {"method": "r²SCAN", "program": "our DFT code", "energy_above_hull_meV_per_atom": 85, "magnetic_order": "none"}, "notes_on_the_results": {"notes": ["Within 1.5 eV of the Fermi level the density of states, per eV and atom and averaged over about 0.1 eV, is highest (0.50) at the lower end of that range. Within 1.5 eV of the Fermi level it is lowest (0.27) at +1.10 eV.", "The rest of the states lies in shells that aren't named, such as most elements' outer s, or in no orbital, as between the atoms. At the Fermi level it is so large that the named shells are a poor description. Most metals' empty p shells aren't projected on, so their neighbours' counts and shares take in part of that weight."]}, "run_times": {"this_property": ["Our DFT code, r²SCAN single point with density of states (11 atoms, 288 k-points, 1,400-point k-mesh for the density of states): 61 s on 16 vCPUs (Intel Xeon)."]}}